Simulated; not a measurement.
{"formula": "Gd3CmZr4O14", "space_group": "R-3m", "property": "band gap", "method": {"name": "HSE06, without phonons or spin–orbit coupling, but for the values that name the coupling", "program": "dft", "known_error": "We have no test on such magnets, and in our tests on four magnetic dioxides of actinides HSE06 missed the measured gap by 0.3 eV on average."}, "notes": ["The least direct gap is taken within one spin.", "That is with the moments along c, and is only an estimate, since a magnet's band edges may be other states in the two methods.", "Coordinates of k are in the reciprocal axes of the conventional cell.", "The remaining notes are on the crystal's structure and ground state.", "Nearly all the compounds of Cm from which the hull is built are copies of like elements' compounds, so a missing competing phase is likelier than usual.", "r²SCAN can choose the wrong magnetic order, or give one to a crystal that really has none."], "caution": "The crystal's structure or ground state is in some doubt; see the notes after the results.", "structure": {"cell": {"a": 7.495, "c": 18.352}, "sites": [["Gd", "9d", 0.5, 0, 0.5], ["Cm", "3a", 0, 0, 0], ["Zr", "3b", 0, 0, 0.5], ["Zr", "9e", 0.5, 0, 0], ["O", "6c", 0, 0, 0.1271], ["O", "18h", 0.1414, 0.8586, 0.4457], ["O", "18h", 0.141, 0.859, 0.6962]], "relaxed_in": "r²SCAN", "starting_structure": "a guess, made by putting other elements into another crystal's structure, with its cell estimated from like compounds, by learned potentials and a fit to DFT's volumes"}, "values": {"band_gap_eV": 4.17, "gap_type": "between opposite spins", "valence_top_at": "zone-boundary point k = (0, 0.5, 1)", "conduction_bottom_at": "Γ", "least_direct_gap_eV": 4.45, "least_direct_gap_at": "Γ", "band_gap_with_spin_orbit_eV": 3.77}, "ground_state": {"method": "r²SCAN", "program": "dft", "energy_above_hull_meV_per_atom": 14, "band_gap_eV": 2.85, "band_gap_with_spin_orbit_eV": 2.45, "magnetic_order": "ferrimagnetic", "kind_of_order_is_decided_in_this_method": false}, "notes_on_the_results": {"notes": ["The valence top is in the minority spin, and the conduction bottom in the other.", "The gap with spin–orbit coupling is HSE06's, less the 0.40 eV that the coupling takes from the gap in r²SCAN on this structure.", "The remaining notes are on the crystal's structure and ground state.", "The magnetic order is undecided, since the lowest states are too close to rank with confidence."]}, "run_times": {"this_property": ["HSE06 single point with band energies (22 atoms, 3×3×3 k-mesh, bands at 4 k-points, spin-polarised): 4.2 min on 16 vCPUs (Intel Xeon)."]}}